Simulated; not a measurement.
{"material": "Pt₃Sn(111) on LaScO₃(010) (orthorhombic perovskite structure)", "family": "metal films on oxides and halides", "design": {"metal": "Pt3Sn(111)", "substrate": "LaScO3(010)"}, "interface": "Pt₃Sn(111) on LaScO₃(010) (orthorhombic perovskite structure)", "metal_structure": "L1₂", "model": "A clean film on a clean face, at 0 K. It is strained to a common cell with at least six of its atoms to a layer, and never to a smaller one or a multiple of that, even where the two lattices match, so it usually meets the face at many different sites. The work of adhesion is the work to part them, or twice the metal's surface energy if that is less. The contact angle follows from it by the Young–Dupré equation.", "method": "r²SCAN+rVV10 with PAW at 450 eV, in the DFT code. The learned potential PET-MAD searched for the face's reconstruction and the film's placing, and DFT relaxed the lowest that it found, with the ceramic's lower half held and the film's outer layers rigid. There is no dipole correction. The ceramic's surface energy is that of the lowest reconstruction that PET-MAD found in short searches of the face's smallest cell and of larger ones, by r²SCAN+rVV10, with its own PAW datasets and a smooth cutoff centred on 540 eV. It was relaxed on the slab's top, and the underside's share was taken off, so that the value is for a slab with it on both faces. A longer search might lower it. Each material's crystal, the ceramic's surface energy, the metal's and an insulator's band edges were calculated once beforehand, and aren't among this design's timed runs. The crystals and edges are from the DFT code, and a surface energy whose method isn't given above is from the DFT code.", "check_against_measurements": {"summary": "The work of adhesion was compared with published wetting, mostly read at second hand (Harding 1970, Ogino 1973, Li 1992, Gladkikh 2015, and others). Nearly all is of liquid drops, whose works were divided by 0.78, the median ratio of the liquids' measured tensions to the calculated surface energies. On 46 pairs, changes were 0.73 J/m² off, against 0.84 for predicting none, but changes of substrate alone were no better than predicting none, and Fe, Co and Ni on silica came out about 1 J/m² too low. So the least change is supported only for a change of metal. A single contact angle, fitted to all pairs, does better, at 0.60. Pairs that reacted in the laboratory were left out, though some are allowed here, such as Ti on MgO. The angle was not scored, and the height and the barrier are unchecked. Three pairs that were found later, on Y₂O₃ and BaTiO₃, were missed by 0.4 to 0.6 J/m², and leave those figures nearly as they are. Only 16 of the listed crystals were compared, so the rest are unchecked, as are films of Sb, Bi and compounds.", "properties": {"work of adhesion": {"bar": "missed, with an error in a change of 0.73 J/m² where at most 0.45 was allowed, and 73% of signs right where 80% were needed", "least_change_taken_as_resolved": "0.8 J/m²"}}, "failed": {"a work of adhesion's change between two substrates": "an error in a change of 0.68 J/m², against a bar of 0.45 and 0.60 for predicting no change"}}, "warnings": ["This face is polar, so half of its outermost plane was moved to the slab's other side. A real one may be compensated otherwise.", "The film is perfectly ordered, and none of its elements is let gather at a face. Its contact angle is only formal."], "caution": "Some of these results are doubtful; see the notes after them.", "work_of_adhesion_J_per_m2": null, "work_to_part_J_per_m2": null, "work_to_part_before_sides_relax_J_per_m2": null, "work_to_part_by_PET_MAD_J_per_m2": null, "given_back_as_sides_relax_J_per_m2": null, "contact_angle_degrees": null, "metal_surface_energy_J_per_m2": 1.71, "ceramic_surface_energy_mean_of_both_faces_J_per_m2": 1.75, "first_layer_above_highest_ceramic_atom_angstrom": null, "first_layer_to_nearest_ceramic_atom": null, "in_the_top_angstrom_of_a_cell_of_the_bare_face": "1 Sc and 2 O, for the reconstruction under the film", "area_angstrom2": 130.9, "film_principal_strains": [0.0362, -0.0929], "angle_as_laid_between_film_shortest_in_plane_bond_and_face_shortest_repeat_degrees": 0.0, "k_mesh": [5, 1, 1], "electron_barrier_with_HSE06_edges_eV": null, "ceramic_HSE06_gap_on_its_mesh_eV": 5.86, "barrier_range_over_the_middle_atoms_eV": null, "barrier_definition": "The bulk's HSE06 conduction edge, lined up on the electrostatic potential at the slab's middle atoms, less the slab's r²SCAN+rVV10 Fermi level. The range is the span of those atoms' line-ups. That span is between single sites of a thin, relaxed slab, and isn't the mean's error. In 173 test designs the innermost atoms alone moved the mean by at most about 0.25 eV.", "bulk_HSE06_and_r2SCAN_edges_seconds_on_16_CPUs": 309, "crystals": ["LaScO₃ is indexed in Pnma, with a = 5.776 Å, b = 8.071 Å, c = 5.665 Å, as DFT relaxed it. It started from the Crystallography Open Database's entry 1532823, which PET-MAD relaxed first.", "Pt₃Sn is indexed in Pm-3m, with a = 4.010 Å, as DFT relaxed it. It started from the Crystallography Open Database's entry 1523555, which PET-MAD relaxed first."], "structure_relaxed_by_PET_MAD": {"cell_angstrom": [[5.665, 0.0, 0.0], [0.0, 23.103, 0.0], [0.0, 0.0, 36.764]], "elements": ["Sc", "Sc", "Sc", "Sc", "O", "O", "O", "O", "O", "O", "O", "O", "La", "La", "La", "La", "La", "La", "La", "La", "O", "O", "O", "O", "O", "O", "O", "O", "O", "O", "O", "O", "O", "O", "O", "O", "Sc", "Sc", "Sc", "Sc", "Sc", "Sc", "Sc", "Sc", "O", "O", "O", "O", "O", "O", "O", "O", "La", "La", "La", "La", "La", "La", "La", "La", "O", "O", "O", "O", "O", "O", "O", "O", "O", "O", "O", "O", "O", "O", "O", "O", "Sc", "Sc", "Sc", "Sc", "Sc", "Sc", "Sc", "Sc", "O", "O", "O", "O", "O", "O", "O", "O", "La", "La", "La", "La", "La", "La", "La", "La", "O", "O", "O", "O", "O", "O", "O", "O", "O", "O", "O", "O", "O", "O", "O", "O", "Sc", "Sc", "Sc", "Sc", "Sc", "Sc", "Sc", "Sc", "O", "O", "O", "O", "O", "O", "O", "O", "La", "La", "La", "La", "La", "La", "La", "La", "O", "O", "O", "O", "O", "O", "O", "O", "O", "O", "O", "O", "O", "O", "O", "O", "Sc", "Sc", "Sc", "Sc", "Pt", "Pt", "Pt", "Pt", "Pt", "Pt", "Pt", "Pt", "Pt", "Pt", "Pt", "Pt", "Pt", "Pt", "Pt", "Sn", "Sn", "Sn", "Sn", "Sn", "Pt", "Pt", "Pt", "Pt", "Pt", "Pt", "Pt", "Pt", "Pt", "Pt", "Pt", "Pt", "Pt", "Pt", "Pt", "Sn", "Sn", "Sn", "Sn", "Sn", "Pt", "Pt", "Pt", "Pt", "Pt", "Pt", "Pt", "Pt", "Pt", "Pt", "Pt", "Pt", "Pt", "Pt", "Pt", "Sn", "Sn", "Sn", "Sn", "Sn", "Pt", "Pt", "Pt", "Pt", "Pt", "Pt", "Pt", "Pt", "Pt", "Pt", "Pt", "Pt", "Pt", "Pt", "Pt", "Sn", "Sn", "Sn", "Sn", "Sn"], "positions_angstrom": [[2.74, 2.979, 5.5], [2.74, 8.755, 5.5], [2.74, 14.53, 5.5], [2.74, 20.306, 5.5], [1.393, 1.767, 5.837], [1.393, 7.543, 5.837], [1.393, 13.319, 5.837], [1.393, 19.094, 5.837], [1.782, 4.508, 5.894], [1.782, 10.283, 5.894], [1.782, 16.059, 5.894], [1.782, 21.835, 5.894], [2.696, 0.258, 7.429], [2.696, 6.034, 7.429], [2.696, 11.81, 7.429], [2.696, 17.586, 7.429], [0.179, 3.242, 7.424], [0.179, 9.017, 7.424], [0.179, 14.793, 7.424], [0.179, 20.569, 7.424], [3.546, 2.675, 7.278], [3.546, 8.45, 7.278], [3.546, 14.226, 7.278], [3.546, 20.002, 7.278], [4.959, 5.476, 7.501], [4.959, 11.252, 7.501], [4.959, 17.028, 7.501], [4.959, 22.804, 7.501], [1.659, 4.567, 9.017], [1.659, 10.343, 9.017], [1.659, 16.119, 9.017], [1.659, 21.894, 9.017], [1.191, 1.709, 8.992], [1.191, 7.485, 8.992], [1.191, 13.261, 8.992], [1.191, 19.037, 8.992], [2.867, 2.889, 9.463], [2.867, 8.665, 9.463], [2.867, 14.441, 9.463], [2.867, 20.216, 9.463], [5.61, 0.015, 9.402], [5.61, 5.791, 9.402], [5.61, 11.566, 9.402], [5.61, 17.342, 9.402], [3.99, 1.208, 9.883], [3.99, 6.984, 9.883], [3.99, 12.759, 9.883], [3.99, 18.535, 9.883], [4.49, 4.072, 9.923], [4.49, 9.847, 9.923], [4.49, 15.623, 9.923], [4.49, 21.399, 9.923], [2.88, 5.53, 11.47], [2.88, 11.305, 11.47], [2.88, 17.081, 11.47], [2.88, 22.857, 11.47], [5.61, 2.636, 11.471], [5.61, 8.411, 11.471], [5.61, 14.187, 11.471], [5.61, 19.963, 11.471], [2.289, 3.058, 11.447], [2.289, 8.834, 11.447], [2.289, 14.61, 11.447], [2.289, 20.385, 11.447], [0.55, 0.185, 11.461], [0.55, 5.961, 11.461], [0.55, 11.737, 11.461], [0.55, 17.512, 11.461], [4.507, 4.068, 13.063], [4.507, 9.844, 13.063], [4.507, 15.619, 13.063], [4.507, 21.395, 13.063], [3.99, 1.18, 13.063], [3.99, 6.956, 13.063], [3.99, 12.732, 13.063], [3.99, 18.507, 13.063], [0.0, 0.0, 13.481], [0.0, 5.776, 13.481], [0.0, 11.552, 13.481], [0.0, 17.327, 13.481], [2.832, 2.888, 13.481], [2.832, 8.664, 13.481], [2.832, 14.439, 13.481], [2.832, 20.215, 13.481], [1.14, 1.722, 13.892], [1.146, 7.488, 13.88], [1.146, 13.265, 13.9], [1.147, 19.046, 13.891], [1.689, 4.61, 13.852], [1.684, 10.375, 13.873], [1.684, 16.157, 13.873], [1.692, 21.938, 13.883], [2.77, 0.258, 15.537], [2.774, 6.004, 15.474], [2.765, 11.808, 15.499], [2.768, 17.59, 15.501], [0.044, 3.111, 15.507], [0.048, 8.897, 15.476], [0.044, 14.715, 15.517], [0.057, 20.469, 15.543], [3.378, 2.707, 15.498], [3.394, 8.435, 15.473], [3.387, 14.227, 15.486], [3.406, 20.003, 15.52], [5.104, 5.569, 15.502], [5.1, 11.335, 15.487], [5.111, 17.148, 15.53], [5.109, 22.914, 15.529], [1.633, 4.586, 16.969], [1.638, 10.335, 17.009], [1.643, 16.116, 17.002], [1.654, 21.922, 17.051], [1.147, 1.686, 17.095], [1.155, 7.442, 17.042], [1.139, 13.201, 17.07], [1.208, 18.969, 17.018], [2.77, 2.905, 17.585], [2.807, 8.631, 17.514], [2.777, 14.423, 17.541], [2.783, 20.192, 17.628], [-0.006, 23.108, 17.571], [0.025, 5.764, 17.502], [-0.007, 11.513, 17.473], [0.061, 17.349, 17.57], [3.988, 1.199, 17.941], [4.028, 6.952, 17.96], [3.976, 12.682, 17.91], [4.057, 18.51, 18.122], [4.486, 4.122, 18.002], [4.493, 9.839, 17.883], [4.509, 15.619, 17.938], [4.516, 21.395, 18.011], [2.992, 5.526, 19.594], [2.91, 11.196, 19.53], [3.086, 16.855, 19.643], [2.891, 22.798, 19.584], [5.52, 2.683, 19.608], [5.618, 8.467, 19.452], [5.529, 14.047, 19.502], [5.486, 20.002, 19.753], [2.105, 3.338, 19.44], [2.185, 8.877, 19.412], [2.133, 14.685, 19.433], [2.044, 20.522, 19.476], [0.636, 0.331, 19.762], [0.68, 6.012, 19.666], [0.611, 11.543, 19.682], [0.792, 17.573, 19.701], [4.483, 4.311, 21.19], [4.371, 9.821, 21.067], [4.737, 15.592, 20.916], [4.46, 21.616, 21.043], [4.028, 1.303, 20.903], [4.353, 7.158, 21.137], [4.136, 12.626, 20.977], [4.272, 18.242, 21.383], [5.292, 23.226, 21.601], [5.72, 5.816, 21.578], [5.404, 11.384, 21.548], [5.822, 17.005, 21.516], [5.29, 20.171, 24.289], [8.231, 15.724, 24.092], [5.472, 34.166, 24.167], [10.648, 29.323, 24.144], [8.115, 24.879, 24.05], [9.605, 22.535, 24.156], [6.661, 17.889, 24.008], [3.82, 36.329, 24.074], [6.386, 31.69, 23.824], [6.766, 27.195, 23.763], [8.137, 20.192, 24.328], [5.328, 15.583, 24.118], [8.293, 33.752, 23.985], [7.956, 29.589, 23.674], [5.34, 24.942, 24.067], [6.797, 22.506, 24.239], [9.419, 18.072, 23.417], [6.841, 36.452, 23.912], [3.902, 31.654, 22.735], [9.485, 27.018, 23.178], [8.081, 21.786, 26.65], [5.397, 17.083, 26.541], [8.266, 35.5, 26.458], [5.393, 30.918, 26.432], [5.245, 26.471, 26.559], [6.643, 24.112, 26.544], [9.589, 19.41, 26.62], [6.867, 14.746, 26.431], [4.069, 33.246, 26.37], [9.469, 28.678, 26.469], [5.248, 21.782, 26.605], [8.231, 17.09, 26.572], [5.427, 35.601, 26.537], [8.255, 31.016, 26.378], [8.063, 26.404, 26.507], [9.502, 24.134, 26.332], [6.742, 19.404, 26.522], [3.979, 14.777, 26.396], [6.858, 33.238, 26.349], [6.789, 28.683, 26.082], [4.818, 23.201, 28.949], [8.217, 18.581, 28.949], [5.951, 37.063, 28.949], [9.35, 32.442, 28.949], [7.084, 27.822, 28.949], [6.517, 20.891, 28.95], [9.916, 16.27, 28.95], [7.65, 34.753, 28.95], [5.384, 30.132, 28.95], [8.783, 25.511, 28.95], [7.65, 23.201, 28.95], [5.384, 18.581, 28.95], [8.783, 37.063, 28.95], [6.517, 32.442, 28.95], [9.916, 27.822, 28.95], [9.35, 20.891, 28.95], [7.084, 16.27, 28.95], [4.818, 34.753, 28.95], [8.217, 30.132, 28.95], [5.951, 25.511, 28.95], [5.196, 20.121, 31.264], [8.594, 15.5, 31.264], [6.328, 33.982, 31.264], [9.727, 29.362, 31.264], [7.461, 24.741, 31.264], [9.161, 22.431, 31.264], [6.895, 17.81, 31.264], [4.629, 36.293, 31.264], [8.028, 31.672, 31.264], [5.762, 27.052, 31.264], [8.028, 20.121, 31.264], [5.762, 15.5, 31.264], [9.161, 33.982, 31.264], [6.895, 29.362, 31.264], [4.629, 24.741, 31.264], [6.328, 22.431, 31.264], [9.727, 17.81, 31.264], [7.461, 36.293, 31.264], [5.196, 31.672, 31.264], [8.594, 27.052, 31.264]]}, "structure_relaxed_by_DFT": {"cell_angstrom": [[5.665, 0.0, 0.0], [0.0, 23.103, 0.0], [0.0, 0.0, 36.764]], "elements": ["Sc", "Sc", "Sc", "Sc", "O", "O", "O", "O", "O", "O", "O", "O", "La", "La", "La", "La", "La", "La", "La", "La", "O", "O", "O", "O", "O", "O", "O", "O", "O", "O", "O", "O", "O", "O", "O", "O", "Sc", "Sc", "Sc", "Sc", "Sc", "Sc", "Sc", "Sc", "O", "O", "O", "O", "O", "O", "O", "O", "La", "La", "La", "La", "La", "La", "La", "La", "O", "O", "O", "O", "O", "O", "O", "O", "O", "O", "O", "O", "O", "O", "O", "O", "Sc", "Sc", "Sc", "Sc", "Sc", "Sc", "Sc", "Sc", "O", "O", "O", "O", "O", "O", "O", "O", "La", "La", "La", "La", "La", "La", "La", "La", "O", "O", "O", "O", "O", "O", "O", "O", "O", "O", "O", "O", "O", "O", "O", "O", "Sc", "Sc", "Sc", "Sc", "Sc", "Sc", "Sc", "Sc", "O", "O", "O", "O", "O", "O", "O", "O", "La", "La", "La", "La", "La", "La", "La", "La", "O", "O", "O", "O", "O", "O", "O", "O", "O", "O", "O", "O", "O", "O", "O", "O", "Sc", "Sc", "Sc", "Sc", "Pt", "Pt", "Pt", "Pt", "Pt", "Pt", "Pt", "Pt", "Pt", "Pt", "Pt", "Pt", "Pt", "Pt", "Pt", "Sn", "Sn", "Sn", "Sn", "Sn", "Pt", "Pt", "Pt", "Pt", "Pt", "Pt", "Pt", "Pt", "Pt", "Pt", "Pt", "Pt", "Pt", "Pt", "Pt", "Sn", "Sn", "Sn", "Sn", "Sn", "Pt", "Pt", "Pt", "Pt", "Pt", "Pt", "Pt", "Pt", "Pt", "Pt", "Pt", "Pt", "Pt", "Pt", "Pt", "Sn", "Sn", "Sn", "Sn", "Sn", "Pt", "Pt", "Pt", "Pt", "Pt", "Pt", "Pt", "Pt", "Pt", "Pt", "Pt", "Pt", "Pt", "Pt", "Pt", "Sn", "Sn", "Sn", "Sn", "Sn"], "positions_angstrom": [[2.74, 2.979, 5.5], [2.74, 8.755, 5.5], [2.74, 14.53, 5.5], [2.74, 20.306, 5.5], [1.393, 1.767, 5.837], [1.393, 7.543, 5.837], [1.393, 13.319, 5.837], [1.393, 19.094, 5.837], [1.782, 4.508, 5.894], [1.782, 10.283, 5.894], [1.782, 16.059, 5.894], [1.782, 21.835, 5.894], [2.696, 0.258, 7.429], [2.696, 6.034, 7.429], [2.696, 11.81, 7.429], [2.696, 17.586, 7.429], [0.179, 3.242, 7.424], [0.179, 9.017, 7.424], [0.179, 14.793, 7.424], [0.179, 20.569, 7.424], [3.546, 2.675, 7.278], [3.546, 8.45, 7.278], [3.546, 14.226, 7.278], [3.546, 20.002, 7.278], [4.959, 5.476, 7.501], [4.959, 11.252, 7.501], [4.959, 17.028, 7.501], [4.959, 22.804, 7.501], [1.659, 4.567, 9.017], [1.659, 10.343, 9.017], [1.659, 16.119, 9.017], [1.659, 21.894, 9.017], [1.191, 1.709, 8.992], [1.191, 7.485, 8.992], [1.191, 13.261, 8.992], [1.191, 19.037, 8.992], [2.867, 2.889, 9.463], [2.867, 8.665, 9.463], [2.867, 14.441, 9.463], [2.867, 20.216, 9.463], [5.61, 0.015, 9.402], [5.61, 5.791, 9.402], [5.61, 11.566, 9.402], [5.61, 17.342, 9.402], [3.99, 1.208, 9.883], [3.99, 6.984, 9.883], [3.99, 12.759, 9.883], [3.99, 18.535, 9.883], [4.49, 4.072, 9.923], [4.49, 9.847, 9.923], [4.49, 15.623, 9.923], [4.49, 21.399, 9.923], [2.88, 5.53, 11.47], [2.88, 11.305, 11.47], [2.88, 17.081, 11.47], [2.88, 22.857, 11.47], [5.61, 2.636, 11.471], [5.61, 8.411, 11.471], [5.61, 14.187, 11.471], [5.61, 19.963, 11.471], [2.289, 3.058, 11.447], [2.289, 8.834, 11.447], [2.289, 14.61, 11.447], [2.289, 20.385, 11.447], [0.55, 0.185, 11.461], [0.55, 5.961, 11.461], [0.55, 11.737, 11.461], [0.55, 17.512, 11.461], [4.507, 4.068, 13.063], [4.507, 9.844, 13.063], [4.507, 15.619, 13.063], [4.507, 21.395, 13.063], [3.99, 1.18, 13.063], [3.99, 6.956, 13.063], [3.99, 12.732, 13.063], [3.99, 18.507, 13.063], [0.0, 0.0, 13.481], [0.0, 5.776, 13.481], [0.0, 11.552, 13.481], [0.0, 17.327, 13.481], [2.832, 2.888, 13.481], [2.832, 8.664, 13.481], [2.832, 14.439, 13.481], [2.832, 20.215, 13.481], [1.156, 1.71, 13.913], [1.162, 7.477, 13.899], [1.16, 13.254, 13.92], [1.161, 19.036, 13.907], [1.67, 4.594, 13.878], [1.667, 10.362, 13.896], [1.668, 16.143, 13.896], [1.676, 21.926, 13.903], [2.777, 0.256, 15.513], [2.778, 6.006, 15.459], [2.765, 11.811, 15.481], [2.771, 17.592, 15.489], [0.043, 3.111, 15.492], [0.046, 8.903, 15.454], [0.045, 14.719, 15.496], [0.059, 20.467, 15.514], [3.367, 2.737, 15.515], [3.38, 8.462, 15.488], [3.379, 14.248, 15.501], [3.398, 20.032, 15.529], [5.117, 5.596, 15.511], [5.108, 11.362, 15.497], [5.121, 17.174, 15.538], [5.126, 22.946, 15.54], [1.658, 4.622, 17.031], [1.643, 10.354, 17.055], [1.658, 16.139, 17.043], [1.679, 21.952, 17.084], [1.134, 1.719, 17.152], [1.134, 7.481, 17.1], [1.138, 13.22, 17.106], [1.194, 18.998, 17.056], [2.774, 2.903, 17.575], [2.805, 8.642, 17.511], [2.776, 14.429, 17.536], [2.793, 20.194, 17.606], [0.008, 23.103, 17.546], [0.022, 5.774, 17.477], [-0.003, 11.53, 17.454], [0.058, 17.356, 17.541], [4.006, 1.211, 17.943], [4.024, 6.961, 17.947], [3.985, 12.695, 17.924], [4.048, 18.511, 18.096], [4.476, 4.139, 17.996], [4.474, 9.865, 17.885], [4.499, 15.628, 17.932], [4.518, 21.404, 18.007], [2.981, 5.516, 19.522], [2.924, 11.209, 19.5], [3.072, 16.887, 19.576], [2.912, 22.8, 19.538], [5.54, 2.666, 19.536], [5.639, 8.48, 19.391], [5.537, 14.066, 19.472], [5.528, 20.01, 19.698], [2.118, 3.327, 19.467], [2.196, 8.882, 19.448], [2.126, 14.705, 19.451], [2.068, 20.524, 19.476], [0.651, 0.293, 19.746], [0.666, 6.022, 19.664], [0.614, 11.547, 19.682], [0.761, 17.583, 19.695], [4.497, 4.312, 21.227], [4.383, 9.816, 21.078], [4.705, 15.609, 20.908], [4.466, 21.593, 21.066], [4.088, 1.312, 20.926], [4.314, 7.168, 21.14], [4.161, 12.629, 21.034], [4.242, 18.241, 21.428], [5.352, 23.188, 21.544], [5.708, 5.85, 21.525], [5.457, 11.38, 21.514], [5.805, 17.004, 21.476], [5.311, 20.215, 24.208], [8.207, 15.701, 24.067], [5.456, 34.108, 24.157], [10.77, 29.384, 24.106], [8.175, 24.914, 23.961], [9.609, 22.572, 24.154], [6.694, 17.926, 23.995], [3.832, 36.332, 24.016], [6.488, 31.689, 23.692], [6.795, 27.218, 23.829], [8.157, 20.213, 24.226], [5.299, 15.618, 24.038], [8.302, 33.774, 23.945], [8.062, 29.554, 23.802], [5.388, 24.93, 24.038], [6.819, 22.544, 24.202], [9.468, 18.042, 23.438], [6.818, 36.432, 23.944], [3.924, 31.675, 22.702], [9.541, 27.058, 23.181], [8.138, 21.78, 26.6], [5.356, 17.102, 26.499], [8.234, 35.562, 26.417], [5.418, 30.995, 26.415], [5.297, 26.464, 26.522], [6.735, 24.141, 26.515], [9.593, 19.434, 26.566], [6.783, 14.793, 26.399], [4.012, 33.272, 26.355], [9.556, 28.709, 26.43], [5.293, 21.81, 26.562], [8.193, 17.121, 26.532], [5.376, 35.614, 26.48], [8.29, 31.001, 26.349], [8.12, 26.447, 26.494], [9.536, 24.167, 26.295], [6.731, 19.423, 26.442], [3.943, 14.806, 26.334], [6.888, 33.255, 26.297], [6.785, 28.713, 26.142], [4.815, 23.168, 28.912], [8.214, 18.548, 28.912], [5.948, 37.03, 28.912], [9.347, 32.409, 28.912], [7.081, 27.789, 28.912], [6.515, 20.858, 28.912], [9.913, 16.237, 28.912], [7.648, 34.72, 28.912], [5.382, 30.099, 28.912], [8.78, 25.478, 28.912], [7.648, 23.168, 28.912], [5.382, 18.548, 28.912], [8.78, 37.03, 28.912], [6.515, 32.409, 28.912], [9.913, 27.789, 28.912], [9.347, 20.858, 28.912], [7.081, 16.237, 28.912], [4.815, 34.72, 28.912], [8.214, 30.099, 28.912], [5.948, 25.478, 28.912], [5.193, 20.088, 31.227], [8.592, 15.467, 31.227], [6.326, 33.95, 31.227], [9.725, 29.329, 31.227], [7.459, 24.708, 31.227], [9.158, 22.398, 31.227], [6.892, 17.777, 31.227], [4.626, 36.26, 31.227], [8.025, 31.639, 31.227], [5.759, 27.019, 31.227], [8.025, 20.088, 31.227], [5.759, 15.467, 31.227], [9.158, 33.95, 31.227], [6.892, 29.329, 31.227], [4.626, 24.708, 31.227], [6.326, 22.398, 31.227], [9.725, 17.777, 31.227], [7.459, 36.26, 31.227], [5.193, 31.639, 31.227], [8.592, 27.019, 31.227]]}, "notes_on_the_results": {"warnings": ["The first layer's atoms have moved sideways against one another by 0.8 Å in rms, so that layer has turned or rearranged under the rest of the film, and the results are for that structure.", "The first layer has been pulled out of shape. For 2 of its 5 Sn, the nearest atom of the film's other layers is 3.64 to 3.93 Å away, against 2.77 Å as it was laid. Parting the film just behind that layer wasn't calculated.", "To fit the cell, the film is strained by over 7% in one direction, far more than a thick film would hold.", "The film wasn't laid on the reconstruction whose surface energy is given, but on a costlier one. On the lower one its height, its structure and any barrier could differ a good deal.", "In every placing that PET-MAD tried, some atom left its layer, so this interface is not abrupt."], "why_null": "Values of work_of_adhesion_J_per_m2, work_to_part_J_per_m2, work_to_part_before_sides_relax_J_per_m2, work_to_part_by_PET_MAD_J_per_m2, given_back_as_sides_relax_J_per_m2, contact_angle_degrees, electron_barrier_with_HSE06_edges_eV, barrier_range_over_the_middle_atoms_eV, first_layer_above_highest_ceramic_atom_angstrom and first_layer_to_nearest_ceramic_atom that aren't known to be sound are left out."}, "run_times": ["search of a film's placings with PET-MAD (240 atoms): 465 s on 16 vCPUs (AMD EPYC).", "r²SCAN+rVV10 relaxation of a slab (240 atoms): 1,081 s on 60 vCPUs (Intel Xeon).", "r²SCAN+rVV10 relaxation of a slab, 4 runs (80 to 160 atoms): 159 to 3,632 s each on 16 vCPUs (AMD EPYC, Intel Xeon).", "r²SCAN+rVV10 levels of a slab (240 atoms): 262 s on 60 vCPUs (Intel Xeon)."]}